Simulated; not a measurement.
{"formula": "La5GaTe4", "space_group": "I4/m", "property": "band gap", "method": {"name": "HSE06, without phonons or spin–orbit coupling, but for the values that name the coupling", "program": "dft", "known_error": "In our tests HSE06 closed several narrow gaps, of up to 0.3 eV, and an optical one of 0.75 eV. A zero can also be false where the real crystal has a lower symmetry."}, "notes": ["The calculation keeps the crystal's symmetry, so it could miss a gap that needs orbitals or charges to order, or atoms to pair."], "values": {"band_gap_eV": 0.0, "band_gap_with_spin_orbit_eV": 0.0}, "structure": {"cell": {"a": 10.19, "c": 6.437}, "sites": [["La", "2a", 0, 0, 0], ["La", "8h", 0.2146, 0.4033, 0], ["Ga", "2b", 0, 0, 0.5], ["Te", "8h", 0.095, 0.6968, 0]], "relaxed_in": "r²SCAN+rVV10", "starting_structure": "a calculated one from the Alexandria database"}, "ground_state": {"method": "r²SCAN+rVV10", "program": "dft", "energy_above_hull_meV_per_atom": 5, "band_gap_eV": 0.0, "band_gap_with_spin_orbit_eV": 0.0, "magnetic_order": "none"}, "notes_on_the_results": {"notes": ["When HSE06 is made self-consistent with spin–orbit coupling, there is still no gap."]}, "run_times": {"this_property": ["HSE06 single point with band energies (10 atoms, 45 k-points, bands at 5 k-points): 27 s on 16 vCPUs (AMD EPYC).", "r²SCAN+SOC single point with band energies (10 atoms, 96 k-points, with a search for the band edges over many further k-points): 24 s on 16 vCPUs (AMD EPYC).", "HSE06+SOC single point with band energies (10 atoms, 45 k-points, bands at 3 k-points): 2.2 min on 32 vCPUs (AMD EPYC).", "r²SCAN single point, 2 runs (10 atoms): 9 s (32 k-points) and 25 s (256 k-points) on 4 vCPUs (AMD EPYC).", "r²SCAN single point with band energies (10 atoms, 160 k-points, bands at 107 k-points): 17 s on 16 vCPUs (AMD EPYC).", "Together these used 92 vCPU-minutes."]}}